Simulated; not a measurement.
{"formula": "MgTa2Ir3Sb3", "space_group": "Cc", "property": "Mössbauer parameters", "of": {"nucleus": "193Ir"}, "method": {"name": "r²SCAN", "program": "dft", "known_error": "These runs use's own PAW data, which differ from the ground state's."}, "notes": ["Spin–orbit coupling is left out, which can move the gradients at and beside Ta, Ir and Sb. In our tests it moved some heavy elements' by next to nothing, and Bi's in Bi₂Se₃ by over half.", "Where the asymmetry is near 1, the signs and Vzz's axis say little."], "caution": "The crystal's structure or ground state is in some doubt; see the notes after the results.", "values": {"sites": {"Ir1": {"isomer_shift_mm_per_s": 0.36, "quadrupole_splitting_mm_per_s": -0.88, "Vzz_1e21_V_per_m2": -5.47, "asymmetry": 0.49, "Vzz_axis": "towards a neighbouring Sb"}, "Ir2": {"isomer_shift_mm_per_s": 0.56, "quadrupole_splitting_mm_per_s": 0.5, "Vzz_1e21_V_per_m2": 3.04, "asymmetry": 0.66, "Vzz_axis": "at 35° to its shortest bond (to Ta)"}, "Ir3": {"isomer_shift_mm_per_s": 0.59, "quadrupole_splitting_mm_per_s": 0.18, "Vzz_1e21_V_per_m2": 1.02, "asymmetry": 0.99}}, "mean_isomer_shift_mm_per_s": 0.5}, "structure": {"cell": {"a": 7.608, "b": 13.17, "c": 7.614, "beta": 109.51}, "sites": [["Mg", "4a", 0, 0.0856, 0], ["Ta", "4a", 0.0027, 0.2517, 0.5052], ["Ta", "4a", 0.0048, 0.4168, 0.0051], ["Ir", "4a", 0.3644, 0.4065, 0.1145], ["Ir", "4a", 0.3721, 0.2402, 0.6373], ["Ir", "4a", 0.3969, 0.0833, 0.1368], ["Sb", "4a", 0.2417, 0.0774, 0.7565], ["Sb", "4a", 0.2508, 0.2468, 0.2578], ["Sb", "4a", 0.2662, 0.4198, 0.7488]], "relaxed_in": "r²SCAN", "starting_structure": "a calculated one from the Open Quantum Materials Database"}, "ground_state": {"method": "r²SCAN", "program": "dft", "energy_above_hull_meV_per_atom": 0, "magnetic_order": "none"}, "notes_on_the_results": {"notes": ["The parameters are for atoms at rest. Velocities are for the γ ray of 73 keV. The splitting has the sign of eQVzz, for the ground level's tabulated quadrupole moment Q of +751 mb (Stone, IAEA, INDC(NDS)-0833, 2021). A site's number counts its element's sites in the structure's order.", "At Ir3 the asymmetry is so near 1 that the quadrupole splitting and Vzz have no sign.", "By Löwdin's projections in the DFT code, Ir1's d orbitals hold 8.25 electrons, and dxy + dx²−y² − (dxz + dyz)/2 − dz² is −0.17, with z along the axis of Vzz; Ir2's d orbitals hold 8.16 electrons, and dxy + dx²−y² − (dxz + dyz)/2 − dz² is +0.08, with z along the axis of Vzz; Ir3's d orbitals hold 8.15 electrons, and dxy + dx²−y² − (dxz + dyz)/2 − dz² is +0.07, with z along the axis of Vzz. These counts move charge from anions to cations, so they compare only between sites with like neighbours, and to about 0.03 electron. A positive imbalance makes Vzz more positive, but uneven p orbitals, which aren't counted, often outweigh it.", "The isomer shift is against Ir metal, from the density at the nucleus by a straight line that is fitted to the measured shifts of 7 sites. So few sites make the known error itself unsure, and five of them are complex ions, which we calculated in salts of our own choice.", "The remaining notes are on the crystal's structure and ground state.", "Without spin–orbit coupling, a narrow gap in r²SCAN of a compound of Sb, Te, Hg or Tl can be too wide as well as too narrow."]}, "run_times": {"this_property": ["r²SCAN single point with electric field gradients (18 atoms, 96 k-points): 2.7 min on 4 vCPUs (Intel Xeon).", "r²SCAN single point (18 atoms, 96 k-points): 35 s on 16 vCPUs (AMD EPYC).", "Together these used 20 vCPU-minutes."]}}